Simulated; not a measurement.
{"formula": "KBa2V2F11", "space_group": "C2/m", "property": "relaxed structure and formation energy", "method": {"name": "r²SCAN+U (U = 1 eV on V)", "program": "dft", "known_error": "On oxides and halides with a U in our tests, it missed measured formation enthalpies by 0.03 eV per atom and volumes by 1% on average. Its competing phases and elements may have used any of our builds. Put on one zero, their energies agreed within 0.13 meV per atom in nine of ten, but about one magnetic run in fifty ended in another state."}, "notes": ["A learned potential took the relaxation's first steps, and DFT finished it. No distortion of lower symmetry was looked for, except any that an order of spins or orbitals brings, so the crystal may be unstable against one.", "The hull is built from a list of measured and predicted phases of these elements, in the same method. Most of those were relaxed by a learned potential and then loosely by DFT, which in a few left the potential's cell as it was.", "The energies of the metals with a U, and of O₂, F₂ and Cl₂, each have a shift that is fitted to measured formation enthalpies.", "In our tests on fluorides of Cr and Co, the method favoured the metal's higher valence by about 0.2 eV per metal atom, which bears on the energy above the hull.", "A label such as F1 counts that element's sites, in the structure's order.", "The formation energy is relative to bcc K, bcc Ba, V's fitted energy and F₂'s fitted energy.", "Our list of phases has no other structure of this formula, so none was compared.", "In our tests on five chlorides and bromides, the gap in r²SCAN with a U was up to 1.5 eV too narrow. We have tested no fluoride, whose gap may be several eV too narrow.", "r²SCAN+U can choose the wrong magnetic order, or give one to a crystal that really has none.", "With a U, an order of the d orbitals can distort a crystal far more than it really does."], "caution": "Some of these results are doubtful; see the notes after them.", "structure": {"cell": {"a": 16.687, "b": 5.813, "c": 5.842, "beta": 108.68}, "sites": [["K", "2a", 0, 0, 0], ["Ba", "4i", 0.2503, 0, 0.7537], ["V", "4i", 0.3779, 0, 0.3672], ["F", "2d", 0, 0.5, 0.5], ["F", "4i", 0.2524, 0, 0.2348], ["F", "8j", 0.1265, 0.2661, 0.8674], ["F", "8j", 0.135, 0.2684, 0.4118]], "relaxed_in": "r²SCAN+U (U = 1 eV on V)", "before_relaxation": {"source": "a calculated one, made by putting other elements into a structure from the Materials Project or the Crystallography Open Database and relaxing it with the learned potential PET-OMat", "space_group": "I4/mmm", "cell": {"a": 6.076, "c": 15.621}, "sites": [["K", "2a", 0, 0, 0], ["Ba", "4d", 0, 0.5, 0.25], ["V", "4e", 0, 0, 0.3754], ["F", "2b", 0, 0, 0.5], ["F", "4e", 0, 0, 0.2496], ["F", "16m", 0.2295, 0.2295, 0.3664]]}}, "values": {"formation_energy_eV_per_atom": -3.588, "energy_above_hull_meV_per_atom": 34, "band_gap_eV": 1.81, "gap_is_direct": true, "least_direct_gap_eV": 1.81, "density_g_per_cm3": 3.86, "volume_Å3_per_atom": 16.78, "magnetic_order": "antiferromagnetic", "kind_of_order_is_decided_in_this_method": true, "net_moment_μB_per_formula_unit": 0.0, "dimensions_of_bonding": 3, "is_polar": false, "nearest_neighbours_Å": {"V–F": 1.92, "Ba–F": 2.76, "K–F": 2.91}, "neighbours": {"K": "8 F (4 at 2.91 and 4 at 3.13 Å) [distorted KF₈ cube]", "Ba": "12 F at 2.76 to 3.04 Å [BaF₁₂ cuboctahedron]", "V": "6 F (4 at 1.92, 1 at 1.93 and 1 at 1.99 Å) [VF₆ octahedron, angles 86 to 95°]", "F1": "2 V at 1.93 Å (180° apart)", "F2": "1 V at 1.99 Å and 4 Ba (1 at 2.80, 2 at 2.91 and 1 at 3.04 Å)", "F3 and F4": "1 V at 1.92 Å, 2 Ba at 2.76 to 2.84 Å and 1 K at 2.91 to 3.13 Å"}, "shortest_distances_of_other_pairs_Å": {"Ba–V": 3.53, "V–V": 3.87}, "lowest_mixture_of_other_formulas": [{"formula": "KBaVF6", "space_group": "P3m1", "share_of_atoms": 0.562, "formation_energy_eV_per_atom": -3.575, "structure_is_from": "Alexandria"}, {"formula": "BaVF5", "space_group": "P2_12_12_1", "share_of_atoms": 0.438, "formation_energy_eV_per_atom": -3.684, "structure_is_by_analogy": true}], "energy_above_that_mixture_meV_per_atom": 34}, "notes_on_the_results": {"notes": ["The crystal's relaxation began in space group I4/mmm with 16 atoms in the primitive cell, and didn't keep that symmetry.", "Through its 12 F, Ba shares faces with 4 Ba and 4 V, and corners with 4 Ba. Through its 6 F, V shares faces with 4 Ba, and a corner with 1 V (V–F–V 180°). That count leaves out K.", "Occupations of the d shells' natural orbitals, out of 1 for each spin, with U = 1 eV on V: V, majority 0.99 × 2, 0.23, 0.18, 0.12 and minority 0.19, 0.17, 0.10, 0.08 × 2.", "The electrons with a U may settle in several states, and this is the lowest that a search found in this cell. The orbitals with a U have less symmetry than the starting structure, and the atoms were free to follow.", "The band gap is direct, at the zone-boundary point k = (1, 0, 0). The conduction bands are as low at Γ, to within 0.01 eV. Here k is in the reciprocal axes of the conventional cell."]}, "run_times": {"relaxation_and_ground_state": ["The learned potential PET-OMat, first guess at the structure, which DFT may not use (16 atoms): 13 s on 4 vCPUs (AMD EPYC).", "r²SCAN+U single point, 21 runs: from 7 s (16 atoms, 24 k-points, spin-polarised, light settings) to 40 s (16 atoms, 32 k-points, spin-polarised) on 4 vCPUs, summing to 9.0 min.", "r²SCAN+U single point, 10 runs (spin-polarised): from 9 s (32 atoms, 18 k-points, light settings) to 59 s (16 atoms, 147 k-points) on 16 vCPUs, summing to 3.4 min.", "r²SCAN+U search for the lowest filling of the orbitals, 3 runs (16 atoms, 9 k-points, spin-polarised, light settings): 85 s to 3.5 min each on 4 vCPUs (Intel Xeon), summing to 7.0 min.", "r²SCAN+U relaxation, 3 runs (16 atoms, 32 k-points, spin-polarised): from 23 s (6 steps) to 81 s (11 steps) on 16 vCPUs (Intel Xeon), summing to 2.5 min.", "r²SCAN+U single point with band energies, 2 runs (16 atoms, 147 k-points, spin-polarised): 16 s (bands at 18 k-points) and 60 s (bands at 86 k-points) on 16 vCPUs.", "Together these used 3.0 vCPU-hours."]}}